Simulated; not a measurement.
{"formula": "Bi2Sn3Se6", "space_group": "R-3m", "property": "relaxed structure and formation energy", "method": {"name": "r²SCAN+rVV10", "program": "dft", "known_error": "On layered crystals in our tests, it missed measured formation enthalpies by 0.08 eV per atom and volumes by 1.9% on average. Its competing phases and elements may have used any of our builds. Put on one zero, their energies agreed within 0.13 meV per atom in nine of ten, but about one magnetic run in fifty ended in another state."}, "notes": ["A learned potential took the relaxation's first steps, and DFT finished it. No distortion of lower symmetry was looked for, except any that an order of spins or orbitals brings, so the crystal may be unstable against one.", "The hull is built from a list of measured and predicted phases of these elements, in the same method. Most of those were relaxed by a learned potential and then loosely by DFT, which in a few left the potential's cell as it was.", "Without spin–orbit coupling, which lowers free atoms of Tl, Pb, Bi and Po, the cohesive energy is too high.", "A label such as Sn1 counts that element's sites, in the structure's order.", "The formation energy is relative to rhombohedral Bi, grey Sn and trigonal Se.", "Our list of phases has no other structure of this formula, so none was compared.", "Without spin–orbit coupling, the gap in r²SCAN+rVV10 of a compound of Pb, Bi or Po can be far wider than the real one, as it is in PbTe and Bi₂Te₃.", "With spin–orbit coupling a gap in r²SCAN+rVV10 is usually too narrow, so it needn't be nearer the real one than the gap without."], "caution": "Some of these results are doubtful; see the notes after them.", "values": {"formation_energy_eV_per_atom": -0.438, "energy_above_hull_meV_per_atom": 22, "cohesive_energy_eV_per_atom": 3.32, "band_gap_eV": 0.29, "gap_is_direct": false, "least_direct_gap_eV": 0.35, "density_g_per_cm3": 6.76, "volume_Å3_per_atom": 27.86, "magnetic_order": "none", "formation_energy_with_spin_orbit_eV_per_atom": -0.389, "band_gap_with_spin_orbit_eV": 0.0, "states_at_fermi_level_with_spin_orbit_per_eV_per_atom": null, "dimensions_of_bonding": 2, "is_polar": false, "nearest_neighbours_Å": {"Bi–Se": 2.86, "Sn–Se": 2.97}, "neighbours": {"Bi": "6 Se (3 at 2.86 and 3 at 3.10 Å) [BiSe₆ octahedron, angles 85 to 94°]", "Sn1": "6 Se at 2.99 Å [SnSe₆ octahedron]", "Sn2": "6 Se (3 at 2.97 and 3 at 3.00 Å) [SnSe₆ octahedron]", "Se1": "3 Sn at 2.97 Å and 3 Bi at 3.10 Å", "Se2": "3 Bi at 2.86 Å", "Se3": "6 Sn (3 at 2.99 and 3 at 3.00 Å)"}, "lowest_mixture_of_other_formulas": [{"formula": "SnSe", "space_group": "Pnma", "share_of_atoms": 0.545, "formation_energy_eV_per_atom": -0.478, "structure_is_from": "the Materials Project"}, {"formula": "Bi2Se3", "space_group": "R-3m", "share_of_atoms": 0.455, "formation_energy_eV_per_atom": -0.439, "structure_is_from": "the Materials Project"}], "energy_above_that_mixture_meV_per_atom": 22}, "measured": ["Measured on Sn3Bi2Se6 (cubic, Fm-3m): density 6.5578 g/cm³ (calculated from X-ray cell).", "Measured on Sn3Bi2Se6 (orthorhombic): density 6.883 g/cm³ (calculated from X-ray cell)."], "structure": {"cell": {"a": 4.19, "c": 60.455}, "sites": [["Bi", "6c", 0, 0, 0.4522], ["Sn", "3a", 0, 0, 0], ["Sn", "6c", 0, 0, 0.2751], ["Se", "6c", 0, 0, 0.0867], ["Se", "6c", 0, 0, 0.1894], ["Se", "6c", 0, 0, 0.3623]], "relaxed_in": "r²SCAN+rVV10", "before_relaxation": {"source": "a calculated one, made by putting other elements into a structure from the Materials Project or the Crystallography Open Database and relaxing it with the learned potential PET-OMat", "space_group": "R-3m", "cell": {"a": 4.251, "c": 62.027}, "sites": [["Bi", "6c", 0, 0, 0.4494], ["Sn", "3a", 0, 0, 0], ["Sn", "6c", 0, 0, 0.2764], ["Se", "6c", 0, 0, 0.0845], ["Se", "6c", 0, 0, 0.1928], ["Se", "6c", 0, 0, 0.3615]]}}, "notes_on_the_results": {"notes": ["The values with spin–orbit coupling rest on a further run, with no atom moved. All the others leave it out. In our tests on four compounds of Pb, formation energies lay 0.12 eV per atom below measured enthalpies on average without the coupling, and 0.03 below with it. Its states at the Fermi level have no value with spin–orbit coupling, since the mesh of k-points doesn't resolve so few.", "With a gap as narrow as this crystal's, r²SCAN+rVV10 can put the wrong valley lowest, as it does in Ge.", "Through its 6 Se, Bi shares edges with 6 Bi and 3 Sn, and corners with 3 Sn. Through its 6 Se, Sn1 shares edges with 12 Sn, and corners with 6 Sn (Sn–Se–Sn 180°). Through its 6 Se, Sn2 shares edges with 3 Bi and 9 Sn, and corners with 3 Bi and 3 Sn (Sn–Se–Sn 180°).", "The strongest bonds, judged by their lengths, form layers, and the shortest contact between those is Se–Se at 3.66 Å.", "No moments survive from a start with parallel spins.", "The band gap is indirect, from a point near k = (0, 0.43, 0.62) to the zone-boundary point k = (0, 0, 1.5). The least direct gap lies at the zone-boundary point k = (0, 0, 1.5). Here k is in the reciprocal axes of the conventional cell.", "With spin–orbit coupling it has no gap, as the valence and conduction bands overlap by at least 0.04 eV."]}, "run_times": {"relaxation_and_ground_state": ["The learned potential PET-MAD, first guess at the structure, which DFT may not use (11 atoms): 21 s on 4 vCPUs (AMD EPYC).", "r²SCAN+rVV10 single point, 2 runs (11 atoms, 49 k-points): 10 s and 13 s (spin-polarised) on 4 vCPUs (AMD EPYC).", "r²SCAN+rVV10 relaxation, 2 runs (11 atoms): 10 s (64 k-points, 6 steps) and 11 s (169 k-points, 5 steps) on 16 vCPUs (AMD EPYC).", "r²SCAN+rVV10 single point with band energies, 4 runs (11 atoms, 100 k-points): from 7 s (bands at 40 k-points) to 12 s (bands at 56 k-points) on 16 vCPUs (AMD EPYC), summing to 35 s.", "r²SCAN+rVV10+SOC single point with band energies (11 atoms, 49 k-points, bands at 9 k-points): 10 s on 16 vCPUs (AMD EPYC).", "r²SCAN+rVV10+SOC single point with density of states (11 atoms, 100 k-points, 800-point k-mesh for the density of states): 2.4 min on 16 vCPUs (AMD EPYC).", "Together these used 58 vCPU-minutes."]}}